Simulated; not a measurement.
{"formula": "AgIn3Bi", "space_group": "P2_1/m", "property": "orbital make-up of the electronic states", "method": {"name": "r²SCAN+rVV10, with Löwdin's projections of the states", "program": "our DFT code", "known_error": "In our tests on 61 crystals, our DFT code and VASP agreed within 0.05 eV on a centre and 1 point on a share nine times in ten, but another choice of orbitals often changes a share by 10 to 60% of itself, and typically moves a centre by 0.1 eV, or by 0.3 for an early metal's d and 0.7 for a metal's p."}, "notes": ["Our DFT code projects the states on free atoms' orbitals, made orthogonal by Löwdin's method, and our own script averages over energy, so counts and shares are approximate.", "A shell's centre is the mean energy of the middle 80% of its filled states, over all its element's atoms, and its marks are the means around their 10% and 90% points. Its count includes its share of the bonds, so a formally empty shell has one too.", "Energies are from the Fermi level, and states are counted down to −12 eV, or −17 for In 5s, In 5p, Bi 6s and Bi 6p. A shell may have gaps between its marks, so its centre is a mean and needn't be a level. Weight in a distant band can pull a mark far out, and the centre too.", "Densities of states are of both spins, and are converged to about 5%, except beside narrow peaks and in dips. Those at the Fermi level are averaged over about 0.1 eV, so beside a steep edge they take in its tail.", "The rest of the states lies in shells that aren't named, such as most elements' outer s, or in no orbital, as between the atoms. Most metals' empty p shells aren't projected on, so their neighbours' counts and shares take in part of that weight.", "These states are calculated without spin–orbit coupling, which would split Bi 6p and In 5p."], "caution": "The crystal's structure or ground state is in some doubt; see the notes after the results.", "values": {"filled_shells": {"Ag 4d": {"electrons_per_atom": 9.7, "centre_eV": -5.36, "lower_mark_eV": -6.1, "upper_mark_eV": -4.4}, "In 5s": {"electrons_per_atom": 1.3, "centre_eV": -5.0, "lower_mark_eV": -8.2, "upper_mark_eV": -1.1}, "In 5p": {"electrons_per_atom": 1.9, "centre_eV": -3.44, "lower_mark_eV": -8.2, "upper_mark_eV": -0.6}, "Bi 6s": {"electrons_per_atom": 1.9, "centre_eV": -10.71, "lower_mark_eV": -12.6, "upper_mark_eV": -4.2}, "Bi 6p": {"electrons_per_atom": 3.1, "centre_eV": -2.89, "lower_mark_eV": -6.8, "upper_mark_eV": -0.5}}, "states_at_the_fermi_level_per_eV_per_atom": 0.4, "mean_states_per_eV_per_atom_in_ranges_from_the_fermi_level": {"−1.5 to 0 eV": 0.43, "−0.3 to 0 eV": 0.41, "0 to 0.3 eV": 0.42, "0 to 1.5 eV": 0.41}, "shares_at_the_fermi_level_percent": {"In 5p": 46, "Bi 6p": 26, "In 5s": 17, "Ag 4d": 2, "Bi 6s": 2, "the rest": 6}, "states_at_the_fermi_level_per_eV_per_atom_of_its_element": {"Ag 4d": 0.048, "In 5s": 0.11, "In 5p": 0.31, "Bi 6s": 0.035, "Bi 6p": 0.53}}, "structure": {"cell": {"a": 8.985, "b": 3.441, "c": 9.03, "beta": 114.79}, "sites": [["Ag", "2e", 0.015, 0.25, 0.2525], ["In", "2e", 0.1629, 0.25, 0.619], ["In", "2e", 0.169, 0.25, 0.021], ["In", "2e", 0.4917, -0.25, 0.1422], ["Bi", "2e", 0.6776, 0.25, 0.6027]], "relaxed_in": "r²SCAN+rVV10", "starting_structure": "a calculated one from the Alexandria database"}, "ground_state": {"method": "r²SCAN+rVV10", "program": "our DFT code", "energy_above_hull_meV_per_atom": 91, "magnetic_order": "none"}, "notes_on_the_results": {"notes": ["Within 1.5 eV of the Fermi level the density of states, per eV and atom and averaged over about 0.1 eV, is highest (0.49) at −0.55 eV. Within 1.5 eV of the Fermi level it is lowest (0.37) at −1.05 eV.", "The remaining notes are on the crystal's structure and ground state.", "The crystal's relaxation moved far from the starting structure."]}, "run_times": {"this_property": ["Our DFT code, r²SCAN+rVV10 single point with density of states (10 atoms, 250 k-points, 1,216-point k-mesh for the density of states): 40 s on 16 vCPUs (AMD EPYC)."]}}